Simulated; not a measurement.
{"formula": "Pd2Au3Sn2", "space_group": "C2/m", "property": "optical response and colour of a metal", "method": {"name": "r²SCAN", "program": "dft", "known_error": "In our tests on 21 metals, its reflectance near 633 nm missed the measured one by 4 percentage points in the median, but by 19 to 28 in copper, TiN and AuAl₂, and in an earlier test by 38 in VN."}, "notes": ["The spectrum is that of independent particles, without local fields or spin–orbit coupling. The free electrons' damping isn't calculated, but taken as 0.1 eV. The transitions between bands are smeared by 0.1 eV, and their lifetimes, which would smooth peaks and dips, are left out.", "A reflectance is a flat surface's at normal incidence, and the colour is that of its mirror reflection in daylight. They and ε are means over polarisations. The film is free-standing and has that mean ε, and the sunlight is AM1.5G. The sphere is far smaller than the wavelength, and a value for a range is a mean over photon energy.", "r²SCAN puts the filled d bands of Au too high, so any transitions from them begin too low, in a true metal by some tenths of an eV.", "The lowest plasmon is taken as the first energy at which ε₁ rises through zero with an ε₂ under 2, or under 5 if that zero is sharp. The strongest peak of energy loss can lie far higher. Over 8 eV ε₁ often grazes zero, so the plasmon can be many eV wide, and another zero could have counted. Its energy hasn't been tested against measurement."], "values": {"unscreened_plasma_energy_of_free_electrons_eV": 5.38, "least_unscreened_plasma_energy_over_polarisations_eV": 5.13, "polarisation_of_plasmon_and_onset": "in the direction in which the crystal conducts best", "lowest_plasmon_eV": 12.38, "interband_onset_eV": null, "reflectance_percent": {"450 nm": 53, "550 nm": 63, "633 nm": 69, "650 nm": 70}, "permittivity_at_633_nm": {"ε1": -13, "ε2": 16}, "interband_ε2": {"0.5 eV": 95, "0.75 eV": 78, "1 eV": 49, "1.25 eV": 37, "1.5 eV": 27, "2 eV": 15, "3 eV": 10, "5 eV": 6.2}, "plasmonic_quality_−ε1/ε2_at_633_nm": 0.8, "colour_CIELAB": {"L*": 84, "a*": 1, "b*": 9, "C*": 9}, "sunlight_absorbed_by_an_opaque_piece_percent": 31, "daylight_through_a_10_nm_film_percent": 29, "width_of_hyperbolic_range_eV": 0.0, "absorption_of_a_small_sphere_in_water_um2_per_um3": {"400 to 700 nm": 20, "700 to 1350 nm": 3.4}, "mean_interband_ε2_from_800_to_2500_nm": 55}, "structure": {"cell": {"a": 9.712, "b": 4.084, "c": 6.512, "beta": 98.51}, "sites": [["Pd", "4i", 0.4014, 0, 0.2499], ["Au", "2a", 0, 0, 0], ["Au", "4i", 0.1262, 0, 0.4342], ["Sn", "4i", 0.2982, 0, 0.8238]], "relaxed_in": "r²SCAN", "starting_structure": "a calculated one from the Alexandria database"}, "ground_state": {"method": "r²SCAN", "program": "dft", "energy_above_hull_meV_per_atom": 103, "magnetic_order": "none"}, "notes_on_the_results": {"notes": ["The free electrons' plasma energy is 5.38 eV (5.7 at 40° from a, 5.2 along b and 5.1 at 32° from c). The plasmon is given for light polarised in the direction in which the crystal conducts best. With the transitions between bands, the lowest plasmon lies at 12.38 eV, where that polarisation's ε₁ rises through zero and ε₂, with the free electrons' part, is 1.7.", "For light polarised in the direction in which the crystal conducts best, the ε₂ of the transitions between bands is already over 1 at 0.3 eV, the lowest energy that is looked at, so no onset is given. A clear window, in which it stays under 1 just above the plasmon, is looked for only where the plasmon lies under 5 eV.", "At 633 nm, depending on the polarisation, the reflectance runs from 68 to 71%, a contrast of 3 points.", "The absorption of a small sphere of it in water has no strong, clear peak between 0.5 and 5 eV, but rises to 80 μm² per μm³ by 5 eV. The sphere's plasmon needs ε₁ near −3.5 and a small ε₂."]}, "run_times": {"this_property": ["r²SCAN single point with independent-particle optics (7 atoms, 576 k-points, 110 bands, k·p interpolation between the k-points): 5.5 min on 4 vCPUs (Intel Xeon)."]}}